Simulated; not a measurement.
{"formula": "AuRhS2", "space_group": "R-3m", "property": "infrared spectrum", "method": {"name": "r²SCAN, from the harmonic vibrations at Γ and the Born charges", "program": "dft", "known_error": "In our tests of r²SCAN on 200 measured infrared and Raman lines of 41 crystals, half of the frequencies were within 1.6% and nine in ten within 7%, soft ones worst, but no intensity was compared with a measurement."}, "notes": ["By symmetry, the optical modes are A1g + Eg, seen in Raman spectra alone; and 2A2u + 2Eu, seen in infrared spectra alone.", "Only a few kinds of bond are examined in naming a mode's motion, so it may also stretch others.", "The lines are at their harmonic, transverse frequencies. Stability away from Γ wasn't calculated. Intensities are areas, averaged over directions and for a mole of the formula as it's written. A relative one has the largest as 100, and is null where symmetry forbids the line. Brackets give the direction of the field that is absorbed. Only the main shares of the kinetic energy are given.", "The values leave out spin–orbit coupling."], "caution": "Some of these results are doubtful; see the notes after them.", "structure": {"cell": {"a": 3.548, "c": 20.897}, "sites": [["Au", "3a", 0, 0, 0], ["Rh", "3b", 0, 0, 0.5], ["S", "6c", 0, 0, 0.1099]], "relaxed_in": "r²SCAN", "starting_structure": "a calculated one from the Open Quantum Materials Database"}, "values": {"infrared_active_lines": 4, "strongest_line_cm-1": 384, "its_intensity_km_per_mol": 12.6, "total_intensity_km_per_mol": 31.7, "highest_polar_longitudinal_frequency_cm-1": 412, "lines": [{"frequency_cm-1": 85, "symmetry": "Eu (⊥ c)", "relative_intensity": 85, "raman_active": false, "kinetic_energy": "Au 45%, Rh 40%"}, {"frequency_cm-1": 178, "symmetry": "A2u (∥ c)", "relative_intensity": 31, "raman_active": false, "kinetic_energy": "Rh 60%, Au 39%"}, {"frequency_cm-1": 300, "symmetry": "Eg", "relative_intensity": null, "raman_active": true, "kinetic_energy": "S 100%", "motion": "stretches Rh–S"}, {"frequency_cm-1": 384, "symmetry": "Eu (⊥ c)", "relative_intensity": 100, "raman_active": false, "kinetic_energy": "S 68%, Rh 31%", "motion": "stretches Rh–S"}, {"frequency_cm-1": 411, "symmetry": "A2u (∥ c)", "relative_intensity": 36, "raman_active": false, "kinetic_energy": "S 81%", "motion": "stretches Au–S and Rh–S"}, {"frequency_cm-1": 440, "symmetry": "A1g", "relative_intensity": null, "raman_active": true, "kinetic_energy": "S 100%", "motion": "stretches Au–S and Rh–S"}]}, "ground_state": {"method": "r²SCAN", "program": "dft", "energy_above_hull_meV_per_atom": 0, "magnetic_order": "none"}, "notes_on_the_results": {"notes": ["The second strongest line, at 85 cm⁻¹, is 85% as strong as the strongest, so a small error could make them change places.", "The Born charges, as means over directions and each element's atoms, are −0.31 for Au, 0.38 for Rh and −0.03 for S. A line's dipole needn't follow from the mean Born charges, since their principal values run from −0.62 to 0.31 for Au and from −0.74 to 0.93 for Rh.", "The remaining notes are on the crystal's structure and ground state.", "At its size, the gap in r²SCAN is typically 20 to 40% too narrow, by our tests, and can be under half the real one."]}, "run_times": {"this_property": ["r²SCAN DFPT Γ-point phonons, permittivity and Born charges with their ground state (4 atoms, 338 k-points, further k-points of its own for the field's response): 23 s on 16 vCPUs (AMD EPYC)."]}}